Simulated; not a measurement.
{"reaction": "[Ti(OH)₄(H₂O)₂] + C₂H₄O₃ ⇌ [Ti(C₂H₃O₃)(OH)₃(H₂O)] + 2 H₂O", "what": "Exchange of hydroxide, oxide or water for C₂H₄O₃, to give Ti(IV) with 1 × glycolate, at a net charge of 0", "ligand": {"name": "glycolate", "as_a_neutral_molecule": "C₂H₄O₃", "SMILES_without_its_movable_protons,_and_with_its_donors_numbered": "[O-:1]CC([O-:2])=[O:3]"}, "about": "An equilibrium in water at 25 °C and infinite dilution, of the sort that decides what wet etches, cleans and polishes dissolve and keep in solution. A complex here has one central atom, and is given in its lowest form found, with whatever number of bound waters that has. Ions and ligands are crossed to fill series, so many of these species would really precipitate, polymerise or react further, or form too slowly to be seen, and none of that is considered.", "series": ["Exchange of hydroxide, oxide or water for C₂H₄O₃, to give M(IV) with 1 × glycolate, at a net charge of 0", "Exchange of hydroxide, oxide or water for L, with a charge of 0, to give Ti(IV) with 1 × L, at a net charge of 0", "Exchange of hydroxide, oxide or water for C₂H₄O₃, to give Ti(IV) with n × glycolate, at a net charge of 0", "Exchange of hydroxide, oxide or water for C₂H₄O₃, to give Ti(IV) with 1 × glycolate, at a net charge of q"], "method": {"solvent": "There are two models of the water, both inside a continuum. The fuller one gives each solute 12 explicit outer waters, beyond any that are bound to its centre. The other has no outer waters. The continuum has no hydrogen bonds, and hydrates small or highly charged ions too weakly, so without outer waters a reaction that neutralises charge is often too favourable by many powers of ten.", "structures": "The learned potential OrbMol-v2, with a cheap continuum and corrections from DFT, searched the number of bound waters, the donors, the protons' places, the shape and the conformation. The lowest forms were then relaxed in B3LYP-D4 by PySCF, in C-PCM water with SMD's radii, with def2-SVP on H to F, def2-TZVP on heavier atoms (less the main groups' f functions), and diffuse functions on N, chalcogens and halogens. They were ranked by their free energy in ωB97M-V, the main method, less 8 kJ/mol for each bound water, which is our estimate of its gain from outer waters. The lowest was given outer waters, as were any close second and any likely form with one or two more bound waters, which may last only among outer ones. The lowest of those was then taken, by that method and the potential's vibrations, or by DFT's own where those were in doubt. It's used in every method. The model with no outer waters uses the form from which that cluster was begun, which needn't be its own lowest. Except under its clusters, a species is described below as it is with no outer waters.", "outer_waters": "The learned potential searched about 250 arrangements of the outer waters on that form, and B3LYP-D4 relaxed the whole of the likeliest cluster in which the solute keeps its protons and ligands. Its vibrations are from one-sided differences of DFT's forces, less the potential's estimate of their anharmonic error. A solute X has the chemical potential of X(H₂O)₁₂, less that of (H₂O)₁₂ at a twelfth of the liquid's concentration. One minimum so stands for the liquid's many arrangements. Bound waters may come off as it relaxes, which leaves more than 12 outer ones, and those further ones are subtracted at water's own chemical potential. The solute's conformation isn't searched again among the waters, so it may keep an inner hydrogen bond that they would really open. A free ligand, or an ion with only water's ligands, usually has the mean of two or three independent searches. Any CCSD(T) value with outer waters is ωB97M-V's, plus what CCSD(T) changes in the reaction without them, in which each proton is for this counted as H₃O⁺ less H₂O. There is none if a species has another form among the waters.", "free_energies": "All methods share the terms for nuclear motion: a rigid rotor with B3LYP-D4's unscaled harmonic vibrations, from differences of its forces, with Grimme's free-rotor entropy for modes under about 100 cm⁻¹. Small imaginary wavenumbers, which waters' nearly free turns often give, count as real. The terms include the spin's multiplicity and the symmetry number, which for a complex and its clusters is that of its donors on the nearest ideal polyhedron, halved if it's chiral and its ligand isn't. A linear complex has the whole molecule's, if that is larger. Other forms, conformers and orbital degeneracy aren't counted. Solutes are at 1 mol/L, and water is the pure liquid.", "stand_ins": "So it searched again, with a closed-shell element standing in for the centre, for the outer waters of [Ti(OH)₄(H₂O)₂], and for the outer waters of [Ti(C₂H₃O₃)(OH)₃(H₂O)]. DFT relaxed both results with the real element, and the second was taken if it was clearly lower or a new form.", "energies": "Final energies are single points by PySCF, in the def2-TZVPD basis with density fitting, in SMD's continuum of water at 25 °C, with SMD18's radii for Br and I and at least 2 Å for each metal. Elements past Kr have def2's scalar-relativistic core potentials, and there is no other relativity, no spin–orbit coupling and no counterpoise correction. The second continuum is C-PCM, with 1.2 times the van der Waals radii (1.32 Å for H, and at least 2.4 Å for metals) and no surface tensions. The values in a vacuum are on the same structures. There most ions with two or more negative charges don't bind their last electrons, which only the basis holds in. CCSD(T) is a composite estimate of its basis limit in a vacuum, with ωB97M-V's solvation energy added: Hartree–Fock in quadruple zeta, MP2's correlation extrapolated from triple and quadruple zeta (both by PySCF), and Psi4's DLPNO-CCSD(T) less its local MP2 in triple zeta, with its normal cut-offs, but for a tight one on pairs and looser ones on triples. The bases are jun-cc-pV(n+d)Z for H, B to F and Al to Cl, cc-pwCVnZ for the d block, and aug-cc-pwCVnZ less its highest diffuse shell for the heavier p block, with core potentials from Cu on. The d block's outer cores and the heavier p block's d shells are correlated, and other cores are frozen. On 14 small reactions of ours, the local approximation was 0.014 eV (0.6% of their mean size) from canonical CCSD(T) on average, and at most 0.04 eV (3%), and bound every complex a little too weakly. The local approximation can err more for a metal's oxo ions than for other species. On seven such reactions it was within 0.04 eV of canonical CCSD(T) for four, and off by 1.0, 2.2 and 2.3 powers of ten for the rest, the last being for HMnO₄'s pKa with no outer waters, which it puts at −2.0 against the canonical −4.3 (about 50% off).", "water": "With outer waters, a water molecule's chemical potential is the step from (H₂O)₁₂ to (H₂O)₁₃, by the means of about 16 searches of each. Without them, it's that of one molecule in the continuum, at 55.34 mol/L.", "properties": "Charges, spins and Wiberg's bond orders are of ωB97M-V's orbitals in SMD, in intrinsic atomic orbitals that are built on the free atoms' Hartree–Fock orbitals. The frontier levels are that calculation's too, where the lowest empty one is often a diffuse state, and the dipole is about the centre of mass.", "tests": "Of 464 species that were searched again with twice the starts, 13 came out over 14 kJ/mol lower with outer waters, which is 2.5 powers of ten in a constant, and 13 as much higher. The largest fall was 25 kJ/mol. Of 925 searches of outer waters on ions that had several, 1 ended over 25 kJ/mol above their middle one, or the lower of two. Such a stray is left out, but wouldn't be noticed in a complex with a ligand, which nearly always has only one. In 189 reactions with no outer waters, ωB97M-V/def2-QZVPPD was 2.9 kJ/mol from the main method on average (4.2% of their free energies' mean size). In 189 reactions with no outer waters, ωB97M-V by Psi4 was 0.9 kJ/mol from the main method on average (1.3% of their free energies' mean size).", "runs": "The runs below include those on rival forms, whose warnings needn't apply to the forms that are used."}, "results": [{"model": "with 12 outer waters", "equation": "[Ti(OH)₄(H₂O)₂] + C₂H₄O₃ ⇌ [Ti(C₂H₃O₃)(OH)₃(H₂O)] + 2 H₂O", "known_error": "We found too few measured constants of this sort to check it. As a rough guide, this is the check of our binding constants. Against 553 binding constants that were measured, or follow from measured constants, ωB97M-V's values with 12 outer waters were 2.5 powers of ten off on average (50% of their mean size), with a mean error of +1.8.", "scatter": "Independent searches of one solute's outer waters scatter by about 6 kJ/mol, which here is a standard deviation of about 1.4 in the value.", "log₁₀ K of exchange": {"ωB97M-V": 11.8, "PBE0-D3(BJ)": 12.1, "r²SCAN-D4": 11.2, "CCSD(T)": 12.7}, "agreement": "The 4 methods agree in sign, and span 1.5, or 13% of ωB97M-V's value. They share the structures and the model of the water, whose errors aren't in that spread."}, {"model": "with no outer waters", "equation": "[Ti(OH)₄(H₂O)₂] + C₂H₄O₃ ⇌ [Ti(C₂H₃O₃)(OH)₃(H₂O)] + 2 H₂O", "known_error": "We found too few measured constants of this sort to check it. As a rough guide, this is the check of our binding constants. Against 553 binding constants that were measured, or follow from measured constants, ωB97M-V's values with no outer waters were 9.3 powers of ten off on average (185% of their mean size), with a mean error of +9.3.", "log₁₀ K of exchange": {"ωB97M-V": 7.9, "PBE0-D3(BJ)": 8.1, "r²SCAN-D4": 7.5, "LC-ωPBE-D3(BJ)": 8.8, "CCSD(T)": 8.8}, "agreement": "The 5 methods agree in sign, and span 1.3, or 16% of ωB97M-V's value. They share the structures and the model of the water, whose errors aren't in that spread.", "in_another_continuum": {"ωB97M-V in C-PCM": 7.1}}], "free_energy's_parts_kJ_per_mol": {"ωB97M-V energy in a vacuum": 0.2, "ωB97M-V SMD solvation": -36.1, "B3LYP-D4 nuclear motion, with spin and symmetry": -9.2, "total with no outer waters": -45.1, "ωB97M-V change to the model with outer waters": -22.1, "total with 12 outer waters": -67.2}, "species": [{"species": "[Ti(OH)₄(H₂O)₂]", "spin": "singlet", "coordination_number": 6, "shape": "distorted octahedral", "opposite_each_other": ["H₂O and OH", "H₂O and OH", "OH and OH"], "bonds_to_the_centre": [{"donor": "OH", "B3LYP-D4_lengths_Å": [1.843, 1.851, 1.873, 1.9], "ωB97M-V_bond_orders": [0.96, 0.92, 0.86, 0.77]}, {"donor": "H₂O", "B3LYP-D4_lengths_Å": [2.32, 2.424], "ωB97M-V_bond_orders": [0.22, 0.17]}], "ωB97M-V_charges_e": {"Ti": 1.49, "OH, on average": -0.43, "H₂O, on average": 0.12}, "most_positive_proton": {"on": "O", "ωB97M-V_charge_e": 0.427, "B3LYP-D4_bond_length_Å": 0.97}, "ωB97M-V_levels_eV": {"highest filled": -10.737, "lowest empty": 0.595}, "ωB97M-V_dipole_D": 10.85, "ωB97M-V_SMD_solvation_energy_kJ_per_mol": -156.3, "CCSD_T1_diagnostic": 0.0224, "B3LYP-D4_zero_point_energy_kJ_per_mol": 260.5, "symmetry_number": 2, "searched": {"relaxations by the learned potential": 264, "constitutions ranked by DFT": 17, "forms that DFT began to relax": 7}, "other_forms": [{"form": "[Ti(OH)₄]", "spin": "singlet", "shape": "tetrahedral", "donors": {"OH": 4}, "free_energy_above_it_with_no_outer_waters_kJ_per_mol": {"ωB97M-V": -23.2, "PBE0-D3(BJ)": -31.7, "r²SCAN-D4": -17.3, "LC-ωPBE-D3(BJ)": -33.4}}, {"form": "[Ti(OH)₄(H₂O)]", "spin": "singlet", "shape": "trigonal bipyramidal", "donors": {"OH": 4, "H₂O": 1}, "free_energy_above_it_with_no_outer_waters_kJ_per_mol": {"ωB97M-V": -15.1, "PBE0-D3(BJ)": -18.9, "r²SCAN-D4": -11.7, "LC-ωPBE-D3(BJ)": -19.8}}], "forms_compared_with_outer_waters": {"about": "Each is from its own search, and as DFT left it. Their free energies are by ωB97M-V and the learned potential's vibrations, and are unsure by about 10 kJ/mol. ", "forms": [{"form": "[Ti(OH)₄(H₂O)₂]", "spin": "singlet", "shape": "octahedral", "donors": {"OH": 4, "H₂O": 2}, "free_energy_kJ_per_mol": 0}, {"form": "[Ti(OH)₄(H₂O)]", "spin": "singlet", "shape": "trigonal bipyramidal", "donors": {"OH": 4, "H₂O": 1}, "free_energy_kJ_per_mol": 0}, {"form": "[Ti(OH)₄]", "spin": "singlet", "shape": "tetrahedral", "donors": {"OH": 4}, "free_energy_kJ_per_mol": 4}]}, "its_clusters_with_outer_waters": [{"hydrogen_bonds_given_to_the_outer_waters": 8, "hydrogen_bonds_taken_from_them": 6, "ωB97M-V_charge_on_them_e": 0.03, "B3LYP-D4_bonds_to_the_centre_Å": {"OH": [1.845, 1.846, 1.859, 1.969], "H₂O": [2.232, 2.536]}, "ωB97M-V_chemical_potential_less_that_with_no_outer_waters_kJ_per_mol": 7.1}, {"hydrogen_bonds_given_to_the_outer_waters": 6, "hydrogen_bonds_taken_from_them": 6, "ωB97M-V_charge_on_them_e": 0.01, "B3LYP-D4_bonds_to_the_centre_Å": {"OH": [1.823, 1.834, 1.872, 1.958], "H₂O": [2.372, 2.415]}, "ωB97M-V_chemical_potential_less_that_with_no_outer_waters_kJ_per_mol": -1.8}]}, {"species": "C₂H₄O₃", "spin": "singlet", "the_ligands'_movable_protons_are_on": {"alcohol O": 1, "carboxyl O": 1}, "most_positive_proton": {"on": "O", "ωB97M-V_charge_e": 0.424, "B3LYP-D4_bond_length_Å": 0.982}, "ωB97M-V_most_negative_donor's_charge_e": -0.62, "ωB97M-V_levels_eV": {"highest filled": -10.455, "lowest empty": 0.948}, "ωB97M-V_dipole_D": 5.84, "ωB97M-V_SMD_solvation_energy_kJ_per_mol": -55.4, "CCSD_T1_diagnostic": 0.0144, "B3LYP-D4_zero_point_energy_kJ_per_mol": 174.5, "symmetry_number": 1, "searched": {"relaxations by the learned potential": 132, "constitutions ranked by DFT": 1, "forms that DFT began to relax": 4}, "its_clusters_with_outer_waters": [{"hydrogen_bonds_given_to_the_outer_waters": 2, "hydrogen_bonds_taken_from_them": 3, "ωB97M-V_charge_on_them_e": 0.04, "ωB97M-V_chemical_potential_less_that_with_no_outer_waters_kJ_per_mol": 9.9}, {"hydrogen_bonds_given_to_the_outer_waters": 2, "hydrogen_bonds_taken_from_them": 3, "ωB97M-V_charge_on_them_e": 0.03, "ωB97M-V_chemical_potential_less_that_with_no_outer_waters_kJ_per_mol": 11.9}, {"hydrogen_bonds_given_to_the_outer_waters": 2, "hydrogen_bonds_taken_from_them": 4, "ωB97M-V_charge_on_them_e": 0.0, "ωB97M-V_chemical_potential_less_that_with_no_outer_waters_kJ_per_mol": 14.1}]}, {"species": "[Ti(C₂H₃O₃)(OH)₃(H₂O)]", "spin": "singlet", "coordination_number": 6, "shape": "distorted octahedral", "opposite_each_other": ["H₂O and OH", "OH and alcohol OH of C₂H₃O₃", "OH and carboxyl O of C₂H₃O₃"], "bonds_to_the_centre": [{"donor": "carboxyl O of C₂H₃O₃", "B3LYP-D4_lengths_Å": [2.016], "ωB97M-V_bond_orders": [0.49]}, {"donor": "alcohol OH of C₂H₃O₃", "B3LYP-D4_lengths_Å": [2.213], "ωB97M-V_bond_orders": [0.27]}, {"donor": "OH", "B3LYP-D4_lengths_Å": [1.832, 1.834, 1.838], "ωB97M-V_bond_orders": [0.97, 0.98, 0.96]}, {"donor": "H₂O", "B3LYP-D4_lengths_Å": [2.292], "ωB97M-V_bond_orders": [0.22]}], "ωB97M-V_charges_e": {"Ti": 1.48, "C₂H₃O₃": -0.5, "OH, on average": -0.37, "H₂O": 0.14}, "the_ligands'_movable_protons_are_on": {"alcohol O, bound to the centre": 1}, "most_positive_proton": {"on": "O", "ωB97M-V_charge_e": 0.435, "B3LYP-D4_bond_length_Å": 0.97}, "ωB97M-V_levels_eV": {"highest filled": -10.52, "lowest empty": 0.492}, "ωB97M-V_dipole_D": 14.25, "ωB97M-V_SMD_solvation_energy_kJ_per_mol": -186.3, "CCSD_T1_diagnostic": 0.022, "B3LYP-D4_zero_point_energy_kJ_per_mol": 313.6, "symmetry_number": 0.5, "searched": {"relaxations by the learned potential": 176, "constitutions ranked by DFT": 32, "forms that DFT began to relax": 9}, "other_forms": [{"form": "[Ti(C₂H₂O₃)(OH)₂(H₂O)₂]", "spin": "singlet", "shape": "octahedral", "donors": {"alcohol O of C₂H₂O₃": 1, "carboxyl O of C₂H₂O₃": 1, "H₂O": 2, "OH": 2}, "free_energy_above_it_with_no_outer_waters_kJ_per_mol": {"ωB97M-V": -5.3, "PBE0-D3(BJ)": -7.1, "r²SCAN-D4": -10.0, "LC-ωPBE-D3(BJ)": -4.8}}, {"form": "[Ti(C₂H₂O₃)(OH)₂(H₂O)]", "spin": "singlet", "shape": "trigonal bipyramidal", "donors": {"alcohol O of C₂H₂O₃": 1, "carboxyl O of C₂H₂O₃": 1, "H₂O": 1, "OH": 2}, "free_energy_above_it_with_no_outer_waters_kJ_per_mol": {"ωB97M-V": 4.4, "PBE0-D3(BJ)": -2.8, "r²SCAN-D4": 1.7, "LC-ωPBE-D3(BJ)": 0.0}}], "B3LYP-D4_harmonic_wavenumbers_cm⁻¹": "55 75 100 119 138 147 158 188 197 210 218 227 245 258 262 267 291 332 424 455 521 551 559 570 580 594 660 672 699 756 942 1011 1068 1223 1265 1343 1407 1443 1580 1680 3068 3130 3751 3775 3784 3791 3809 3828", "B3LYP-D4_atoms_Å": "Ti 0.000 0.000 0.000; O -0.368 -0.439 2.137; C -1.726 -0.543 2.568; C -2.608 -0.057 1.430; O -1.981 0.189 0.325; O -3.822 0.070 1.586; H -1.897 0.074 3.463; H -1.983 -1.590 2.795; O 0.269 1.798 0.245; O 1.683 -0.643 0.333; O -0.584 -2.211 -0.158; O -0.096 -0.035 -1.836; H 0.203 -1.060 2.617; H 1.142 2.152 0.476; H 2.051 -0.995 1.157; H -1.538 -2.385 -0.192; H -0.248 -2.760 0.569; H -0.214 -0.879 -2.300", "forms_compared_with_outer_waters": {"about": "Each is from its own search, and as DFT left it. Their free energies are by ωB97M-V and the learned potential's vibrations, and are unsure by about 10 kJ/mol. ", "forms": [{"form": "[Ti(C₂H₃O₃)(OH)₃(H₂O)]", "spin": "singlet", "shape": "octahedral", "donors": {"alcohol OH of C₂H₃O₃": 1, "carboxyl O of C₂H₃O₃": 1, "OH": 3, "H₂O": 1}, "the_ligands'_movable_protons_are_on": {"alcohol O, bound to the centre": 1}, "free_energy_kJ_per_mol": 0}, {"form": "[Ti(C₂H₂O₃)(OH)₂(H₂O)₂]", "spin": "singlet", "shape": "octahedral", "donors": {"alcohol O of C₂H₂O₃": 1, "carboxyl O of C₂H₂O₃": 1, "H₂O": 2, "OH": 2}, "free_energy_kJ_per_mol": 0}]}, "its_clusters_with_outer_waters": [{"hydrogen_bonds_given_to_the_outer_waters": 6, "hydrogen_bonds_taken_from_them": 5, "ωB97M-V_charge_on_them_e": 0.14, "B3LYP-D4_bonds_to_the_centre_Å": {"carboxyl O of C₂H₃O₃": [2.041], "alcohol OH of C₂H₃O₃": [2.273], "OH": [1.803, 1.805, 1.904], "H₂O": [2.188]}, "ωB97M-V_chemical_potential_less_that_with_no_outer_waters_kJ_per_mol": -25.6}], "the_first_cluster's_B3LYP-D4_atoms_Å": "Ti 0.000 0.000 0.000; O -0.072 0.012 2.272; C -1.387 -0.053 2.814; C -2.405 0.163 1.710; O -1.938 0.350 0.533; O -3.623 0.149 1.968; H -1.528 0.725 3.583; H -1.571 -1.033 3.278; O 0.514 1.727 -0.061; O 1.752 -0.721 0.190; O -0.682 -2.014 0.517; O -0.383 -0.275 -1.743; H 0.475 -0.768 2.618; H 1.123 2.255 0.517; H 1.892 -1.572 0.631; H -1.486 -2.390 0.080; H -0.041 -2.746 0.675; H -0.603 -1.160 -2.146; O -4.553 -0.282 4.543; H -4.199 -0.150 3.632; H -4.436 -1.227 4.716; O 3.889 0.750 0.992; H 3.515 1.647 1.114; H 3.126 0.228 0.636; O -2.889 -2.964 -0.729; H -3.622 -2.311 -0.571; H -3.221 -3.817 -0.412; O 1.334 -3.795 0.906; H 1.131 -4.673 1.264; H 1.469 -3.926 -0.067; O 3.557 -0.284 3.480; H 4.385 -0.469 3.946; H 3.809 0.074 2.586; O 1.457 -3.828 -1.821; H 1.836 -4.578 -2.305; H 2.034 -3.047 -2.035; O 2.817 -1.509 -2.202; H 3.777 -1.560 -2.084; H 2.473 -1.126 -1.356; O -0.957 -2.717 -2.750; H -0.170 -3.211 -2.427; H -1.678 -2.926 -2.119; O -4.795 -1.075 -0.254; H -4.481 -0.580 0.538; H -5.658 -1.437 -0.001; O 1.375 -1.935 3.219; H 1.490 -2.619 2.533; H 2.247 -1.480 3.308; O 1.606 1.725 3.791; H 2.349 1.087 3.863; H 0.930 1.217 3.296; O 2.301 3.025 1.525; H 2.069 2.701 2.435; H 2.365 3.990 1.579"}], "run_times": ["a search by a learned potential (OrbMol-v2, with a cheap continuum), with single points by B3LYP-D4 in C-PCM water in PySCF, 3 runs (3 to 18 atoms): 18 to 147 s each on 8 vCPUs (AMD EPYC).", "relaxation of the likeliest forms by B3LYP-D4 in C-PCM water, in PySCF, 3 runs (15 to 21 atoms): 50 to 652 s each on 8 vCPUs (AMD EPYC, Intel Xeon).", "a search by a learned potential (OrbMol-v2, with a cheap continuum), with single points and forces by B3LYP-D4 in C-PCM water in PySCF, 2 runs (18 to 24 atoms): 146 to 641 s each on 8 vCPUs (AMD EPYC, Intel Xeon).", "relaxation of the likeliest forms by B3LYP-D4 in C-PCM water, in PySCF, 2 runs (3 to 9 atoms): 17 to 101 s each on 4 vCPUs (AMD EPYC).", "vibrations by B3LYP-D4 in C-PCM water, in PySCF, 4 runs (3 to 12 atoms): 5 to 366 s each on 4 vCPUs (AMD EPYC).", "def2-TZVPD single points in PySCF, in four functionals in SMD water, and in ωB97M-V also in C-PCM and a vacuum, 14 runs (3 to 18 atoms): 11 to 541 s each on 4 vCPUs (AMD EPYC).", "vibrations by B3LYP-D4 in C-PCM water, in PySCF, 4 runs (15 to 18 atoms): 158 to 326 s each on 16 vCPUs (AMD EPYC).", "a search for forms with more bound waters by a learned potential (OrbMol-v2, with a cheap continuum), with single points by B3LYP-D4 in C-PCM water in PySCF, 2 runs (18 to 21 atoms): 57 to 66 s each on 8 vCPUs (AMD EPYC, Intel Xeon).", "a search of outer waters by a learned potential (OrbMol-v2, with a cheap continuum), 13 runs (45 to 54 atoms): 400 to 972 s each on 32 vCPUs (AMD EPYC, Intel Xeon).", "relaxation with outer waters by B3LYP-D4 in C-PCM water, in PySCF, 23 runs (45 to 54 atoms): 397 to 1,223 s each on 16 vCPUs (AMD EPYC, Intel Xeon).", "a search of outer waters by a learned potential (OrbMol-v2, with a cheap continuum), with a closed-shell stand-in for the centre, 10 runs (45 to 54 atoms): 612 to 1,769 s each on 32 vCPUs (AMD EPYC, Intel Xeon).", "def2-TZVPD single points in PySCF, in three functionals in SMD water, 11 runs (45 to 51 atoms): 509 to 1,201 s each on 16 vCPUs (AMD EPYC, Intel Xeon).", "vibrations with outer waters by B3LYP-D4 in C-PCM water, in PySCF, 9 runs (45 to 54 atoms): 1,324 to 2,920 s each on 32 vCPUs (AMD EPYC, Intel Xeon).", "def2-TZVPD single points in PySCF, in three functionals in SMD water, 2 runs (54 atoms): 819 to 848 s each on 32 vCPUs (AMD EPYC)."]}